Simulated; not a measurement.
{"formula": "K6EuBr8", "space_group": "Fm-3m", "property": "Mössbauer parameters", "of": {"nucleus": "151Eu"}, "method": {"name": "r²SCAN+rVV10", "program": "dft", "known_error": "In our tests its isomer shifts missed 26 measured ones by 1.3 mm/s on average, of a range of 14."}, "notes": ["The parameters are for atoms at rest. Velocities are for the γ ray of 21.54 keV.", "The isomer shift is against EuF₃, from the density at the nucleus by a straight line that is fitted to the measured shifts of 26 sites. It spreads the shifts of Eu(II) about half as widely again as they are measured. For Eu(III) it has held only in oxides and a fluoride. Beside Cl and Br, r²SCAN left that ion partly divalent, and its shift 4 mm/s too low.", "The remaining notes are on the crystal's structure and ground state.", "r²SCAN can make the volume of a compound of divalent Eu 5% too small.", "r²SCAN puts europium's filled 4f states too high, so the real gap may be much wider than r²SCAN's.", "r²SCAN+rVV10 can choose the wrong magnetic order, or give one to a crystal that really has none."], "caution": "The crystal's structure or ground state is in some doubt; see the notes after the results.", "values": {"sites": {"Eu": {"isomer_shift_mm_per_s": -13.6, "quadrupole_coupling_mm_per_s": 0}}}, "structure": {"cell": {"a": 13.056}, "sites": [["K", "24d", 0, 0.25, 0.25], ["Eu", "4a", 0, 0, 0], ["Br", "8c", 0.25, 0.25, 0.25], ["Br", "24e", 0.2312, 0, 0]], "relaxed_in": "r²SCAN+rVV10", "starting_structure": "a guess, made by putting other elements into another crystal's structure, and relaxing or resizing it with learned potentials"}, "ground_state": {"method": "r²SCAN+rVV10", "program": "dft", "energy_above_hull_meV_per_atom": 18, "magnetic_order": "ferromagnetic", "kind_of_order_is_decided_in_this_method": false}, "notes_on_the_results": {"notes": ["No hyperfine field is given, since in our tests at Eu and Gd its contact part was 3 to 8 times the whole measured field.", "The remaining notes are on the crystal's structure and ground state.", "The magnetic order is undecided, since the lowest states are too close to rank with confidence. The spins lie 9.2 Å or more apart and hardly couple, so they would be paramagnetic at all but the lowest temperatures."]}, "run_times": {"this_property": ["r²SCAN+rVV10 single point with electric field gradients (15 atoms, 4×4×4 k-mesh, spin-polarised): 2.6 min on 4 vCPUs (Intel Xeon)."]}}